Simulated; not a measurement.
{"formula": "LiY(BH4)4", "space_group": "P-42m", "property": "large polarons", "method": {"name": "r²SCAN+rVV10, by Fröhlich's model and Feynman's solution of it, from the band masses, the Born charges and the vibrations at Γ, with the response to a field in r²SCAN", "program": "dft", "known_error": "In our tests on six simple semiconductors and halides, the electrons' coupling lay within 20% of the value that follows from measurements in five (listed by Devreese, arXiv:cond-mat/0004497) and was half of it in CuCl (whose measured phonon we took from memory), and holes, edges of d or f bands and compounds of Pb, Bi or Po weren't tested."}, "notes": ["Masses are in electron masses, at the polar phonons' energy from each band edge, and α is the Fröhlich coupling. The model leaves out short-range forces, which can trap a carrier whatever its α.", "Here k is in the reciprocal vectors of the cell that is given.", "The remaining notes are on the crystal's structure and ground state.", "The gap in r²SCAN+rVV10 is typically 20 to 30% too narrow, by our tests."], "caution": "Some of these results are doubtful; see the notes after them.", "structure": {"cell": {"a": 6.128, "c": 5.538}, "sites": [["Li", "1a", 0, 0, 0], ["Y", "1d", 0.5, 0.5, 0], ["B", "4n", 0.2517, 0.2517, 0.2197], ["H", "4n", 0.131, 0.131, 0.3258], ["H", "4n", 0.2344, 0.2344, 0.9974], ["H", "8o", 0.2131, 0.4442, 0.2664]], "relaxed_in": "r²SCAN+rVV10", "starting_structure": "a calculated one from the Materials Project"}, "values": {"electron_frohlich_coupling": 4.11, "electron_polaron_binding_meV": 226, "electron_polaron_mass_m_e": 7.9, "hole_frohlich_coupling": null, "hole_polaron_binding_meV": null, "hole_polaron_mass_m_e": null, "mean_longitudinal_polar_phonon_meV": 52}, "ground_state": {"method": "r²SCAN+rVV10", "program": "dft", "energy_above_hull_meV_per_atom": 15, "magnetic_order": "none"}, "notes_on_the_results": {"notes": ["ε∞ is 2.52 and ε₀ is 4.03, and 1/ε∞ − 1/ε₀, as a mean over directions, is 0.146. The longitudinal polar modes that screen most lie between 23 and 149 meV. One mean stands for them only roughly.", "Electrons, at a point near k = (0.2, 0.07, 0): the conductivity mass is 2.6, and α uses ⟨√m⟩² = 2.8. Summed over the polar modes, α is 4.11, and with a mean phonon of 52 meV the length √(ħ/2mω) is 5.2 Å. The polaron is bound by 226 meV, and its mass is 7.9. So heavy a carrier, with so short a length, may really be a small polaron, which this model doesn't describe.", "Holes, at M: the conductivity mass is 2.2, and α uses ⟨√m⟩² = 2.3. Summed over the polar modes, α is 3.71, and with a mean phonon of 52 meV the length √(ħ/2mω) is 5.7 Å. The polaron is bound by 202 meV, and its mass is 5.2. So heavy a carrier, with so short a length, may really be a small polaron, which this model doesn't describe. None of these numbers for the holes counts as a value, since in r²SCAN+rVV10 another valley at R, or a flat stretch of the band, lies within 0.05 eV of their edge, and the model leaves that out.", "The lowest vibration at Γ, at 36 cm⁻¹, is too near zero to tell whether the crystal would distort.", "The stiffness against its softest strain is too small, or too uncertain, to tell whether the structure is mechanically stable.", "The remaining notes are on the crystal's structure and ground state.", "The crystal's relaxation began in space group P-42c with 44 atoms in the primitive cell, and ended within 0.03 Å of the higher symmetry of space group P-42m."]}, "run_times": {"this_property": ["r²SCAN+rVV10 finite-difference Γ-point phonons with their ground state (22 atoms, 48 k-points): 29 s on 16 vCPUs (AMD EPYC).", "r²SCAN DFPT permittivity and Born charges with their ground state (22 atoms, 48 k-points, further k-points of its own for the field's response): 8 s on 16 vCPUs (AMD EPYC).", "r²SCAN+rVV10 single point with band energies, 2 runs (22 atoms, 48 k-points): 5 s (bands at 197 k-points) and 6 s (bands at 49 k-points) on 16 vCPUs.", "r²SCAN+rVV10 single point with band energies, 4 runs (22 atoms, 48 k-points): from 5 s (bands at 1 k-point) to 7 s (bands at 11 k-points) on 4 vCPUs (AMD EPYC), summing to 24 s.", "Together these used 14 vCPU-minutes."]}}